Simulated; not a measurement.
{"formula": "LiMn(SO4)F", "space_group": "P-1", "property": "refractive index and optical absorption", "method": {"name": "r²SCAN+U by independent particles, moved to HSE06's gap, without excitons, local fields, phonons or spin–orbit coupling", "program": "dft", "known_error": "We have no test on magnets, and in our tests on 54 other crystals with direct gaps over 1.2 eV, it missed the refractive index measured below the gap by 3% on average."}, "notes": ["In a magnet one shift for all transitions is crude, and those within an ion's own shell, which colour many such crystals, are missing.", "The onsets share the error of HSE06's gap. We have no test on such salts of divalent manganese, and in our tests on ten ionic halides without moments, to which it gave 4 to 6 eV, HSE06 was 1.1 to 2.6 eV narrower than the measured band gap.", "The remaining notes are on the crystal's structure and ground state.", "In our tests on oxides of divalent Mn or Ni, the gap in r²SCAN with a U was mostly too narrow, by up to 1.8 eV.", "r²SCAN+U can choose the wrong magnetic order, or give one to a crystal that really has none."], "values": {"refractive_index_at_long_wavelengths": 1.58, "electronic_permittivity": 2.5, "refractive_index_at_589_nm": 1.59, "refractive_index_at_589_nm_by_polarisation": {"at 18° from c": 1.58, "at 47° from a": 1.6, "at 39° from b": 1.6}, "birefringence_at_long_wavelengths": 0.018, "birefringence_at_589_nm": 0.018, "abbe_number": 73, "onset_of_direct_absorption_at_1_per_μm_eV": 6.55, "onset_above_band_gap_eV": 0.58, "onset_of_direct_absorption_at_10_per_μm_eV": 8.14, "direct_absorption_at_589_nm_per_μm": 0, "efficiency_of_an_ideal_solar_cell_0.5_μm_thick_by_direct_absorption_percent": 0.0}, "structure": {"cell": {"a": 5.193, "b": 5.613, "c": 7.421, "alpha": 106.43, "beta": 108.64, "gamma": 97.8}, "sites": [["Li", "2i", 0.2727, 0.638, 0.3067], ["Mn", "1a", 0, 0, 0], ["Mn", "1b", 0, 0, 0.5], ["S", "2i", 0.3239, 0.6368, 0.7489], ["O", "2i", 0.0888, 0.6423, 0.8216], ["O", "2i", 0.2828, 0.7656, 0.5959], ["O", "2i", 0.3297, 0.3675, 0.6509], ["O", "2i", 0.4068, 0.2378, 0.0806], ["F", "2i", 0.1327, 0.9059, 0.2599]], "relaxed_in": "r²SCAN+U (U = 1.7 eV on Mn)", "starting_structure": "a calculated one from the Materials Project"}, "ground_state": {"method": "r²SCAN+U", "program": "dft", "energy_above_hull_meV_per_atom": 9, "magnetic_order": "antiferromagnetic"}, "notes_on_the_results": {"notes": ["Every transition is moved up by 1.14 eV, which makes the least direct gap 6.05 eV, as in HSE06. The band gap in HSE06 is 5.98 eV, and without phonons nothing is absorbed between the two.", "The transition across r²SCAN+U's least direct gap is forbidden or nearly so: its Kane energy 2|p|²/m is under 0.01 eV. The first transition at that point whose mean Kane energy is 1 eV or more lies 2.96 eV higher.", "Direct absorption that is under 1 per μm, but can still matter in a thick piece, begins at the least direct gap of 6.05 eV.", "The polarisations' onsets lie close together: their spread, from where one reaches 1 per μm to where all do, is 0.07 eV.", "Up to 13 eV, the mean ε₂, smoothed by 0.1 eV, has peaks of 0.25 at 6.9 eV and 3.0 at 12.0 eV."]}, "run_times": {"this_property": ["HSE06 single point with band energies (32 atoms, 18 k-points, bands at 6 k-points, spin-polarised): 86 s on 16 vCPUs (Intel Xeon).", "r²SCAN+U single point with independent-particle optics (32 atoms, 120 k-points, 217 bands, k·p interpolation between the k-points, spin-polarised): 3.5 min on 16 vCPUs (Intel Xeon).", "r²SCAN+U single point with independent-particle optics (32 atoms, 120 k-points, 1 k-point for the optics, 77 empty bands, spin-polarised): 2.3 min on 16 vCPUs (Intel Xeon).", "Together these used 1.9 vCPU-hours."]}}